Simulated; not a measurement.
{"formula": "Ca6Se5S", "space_group": "C2/m", "property": "infrared spectrum", "method": {"name": "r²SCAN+rVV10, from the harmonic vibrations at Γ and the Born charges, with the response to a field in r²SCAN", "program": "dft", "known_error": "In our tests of r²SCAN on 200 measured infrared and Raman lines of 41 crystals, half of the frequencies were within 1.6% and nine in ten within 7%, soft ones worst, but no intensity was compared with a measurement."}, "notes": ["By symmetry, the optical modes are 7Ag + 8Bg, seen in Raman spectra alone; and 7Au + 11Bu, seen in infrared spectra alone.", "Only a few kinds of bond are examined in naming a mode's motion, so it may also stretch others.", "The lines are at their harmonic, transverse frequencies. Stability away from Γ wasn't calculated. Intensities are areas, averaged over directions and for a mole of the formula as it's written. A relative one has the largest as 100, and is null where symmetry forbids the line. Brackets give the direction of the field that is absorbed. Only the main shares of the kinetic energy are given.", "The remaining notes are on the crystal's structure and ground state.", "The gap in r²SCAN+rVV10 is typically 20 to 30% too narrow, by our tests."], "caution": "Some of these results are doubtful; see the notes after them.", "structure": {"cell": {"a": 7.19, "b": 12.452, "c": 7.188, "beta": 109.48}, "sites": [["Ca", "4i", 0.2551, 0, 0.7468], ["Ca", "8j", 0.246, 0.3364, 0.7471], ["Se", "2a", 0, 0, 0], ["Se", "4g", 0, 0.3324, 0], ["Se", "4h", 0, 0.1667, 0.5], ["S", "2d", 0, 0.5, 0.5]], "relaxed_in": "r²SCAN+rVV10", "starting_structure": "a calculated one from the Alexandria database"}, "values": {"infrared_active_lines": 18, "strongest_line_cm-1": 198, "its_intensity_km_per_mol": 695, "total_intensity_km_per_mol": 3902, "highest_polar_longitudinal_frequency_cm-1": 288, "lines": [{"frequency_cm-1": 114, "symmetry": "Bg", "relative_intensity": null, "raman_active": true, "kinetic_energy": "Se 74%, Ca 26%"}, {"frequency_cm-1": 116, "symmetry": "Bg", "relative_intensity": null, "raman_active": true, "kinetic_energy": "Se 76%, Ca 24%"}, {"frequency_cm-1": 117, "symmetry": "Bu (⊥ b)", "relative_intensity": 0, "raman_active": false, "kinetic_energy": "Se 82%, Ca 18%"}, {"frequency_cm-1": 118, "symmetry": "Bg", "relative_intensity": null, "raman_active": true, "kinetic_energy": "Se 80%, Ca 20%"}, {"frequency_cm-1": 119, "symmetry": "Ag", "relative_intensity": null, "raman_active": true, "kinetic_energy": "Se 74%, Ca 26%"}, {"frequency_cm-1": 121, "symmetry": "Bu (⊥ b)", "relative_intensity": 0, "raman_active": false, "kinetic_energy": "Se 80%, Ca 20%"}, {"frequency_cm-1": 123, "symmetry": "Au (∥ b)", "relative_intensity": 0, "raman_active": false, "kinetic_energy": "Se 84%, Ca 16%"}, {"frequency_cm-1": 132, "symmetry": "Bu (⊥ b)", "relative_intensity": 0, "raman_active": false, "kinetic_energy": "Se 84%"}, {"frequency_cm-1": 134, "symmetry": "Au (∥ b)", "relative_intensity": 0, "raman_active": false, "kinetic_energy": "Se 84%"}, {"frequency_cm-1": 139, "symmetry": "Bu (⊥ b)", "relative_intensity": 5, "raman_active": false, "kinetic_energy": "Se 57%, Ca 31%"}, {"frequency_cm-1": 144, "symmetry": "Bg", "relative_intensity": null, "raman_active": true, "kinetic_energy": "Se 91%"}, {"frequency_cm-1": 149, "symmetry": "Ag", "relative_intensity": null, "raman_active": true, "kinetic_energy": "Se 95%"}, {"frequency_cm-1": 155, "symmetry": "Bg", "relative_intensity": null, "raman_active": true, "kinetic_energy": "Ca 89%"}, {"frequency_cm-1": 156, "symmetry": "Ag", "relative_intensity": null, "raman_active": true, "kinetic_energy": "Ca 95%"}, {"frequency_cm-1": 160, "symmetry": "Bu (⊥ b)", "relative_intensity": 28, "raman_active": false, "kinetic_energy": "Ca 53%, Se 37%"}, {"frequency_cm-1": 167, "symmetry": "Au (∥ b)", "relative_intensity": 35, "raman_active": false, "kinetic_energy": "Ca 56%, Se 37%"}, {"frequency_cm-1": 172, "symmetry": "Bu (⊥ b)", "relative_intensity": 29, "raman_active": false, "kinetic_energy": "Se 56%, Ca 42%", "motion": "stretches Ca–Se"}, {"frequency_cm-1": 172, "symmetry": "Bg", "relative_intensity": null, "raman_active": true, "kinetic_energy": "Ca 88%", "motion": "stretches Ca–Se"}, {"frequency_cm-1": 177, "symmetry": "Ag", "relative_intensity": null, "raman_active": true, "kinetic_energy": "Ca 85%", "motion": "stretches Ca–Se"}, {"frequency_cm-1": 181, "symmetry": "Bu (⊥ b)", "relative_intensity": 30, "raman_active": false, "kinetic_energy": "Ca 73%, Se 24%", "motion": "stretches Ca–Se"}, {"frequency_cm-1": 188, "symmetry": "Au (∥ b)", "relative_intensity": 57, "raman_active": false, "kinetic_energy": "Ca 76%, Se 23%", "motion": "stretches Ca–Se"}, {"frequency_cm-1": 197, "symmetry": "Bg", "relative_intensity": null, "raman_active": true, "kinetic_energy": "Ca 71%, Se 29%", "motion": "stretches Ca–Se"}, {"frequency_cm-1": 198, "symmetry": "Bu (⊥ b)", "relative_intensity": 100, "raman_active": false, "kinetic_energy": "Ca 71%, Se 27%", "motion": "stretches Ca–Se"}, {"frequency_cm-1": 202, "symmetry": "Bu (⊥ b)", "relative_intensity": 95, "raman_active": false, "kinetic_energy": "Ca 72%, Se 26%", "motion": "stretches Ca–Se"}, {"frequency_cm-1": 208, "symmetry": "Bg", "relative_intensity": null, "raman_active": true, "kinetic_energy": "Ca 73%, Se 27%", "motion": "stretches Ca–Se"}, {"frequency_cm-1": 211, "symmetry": "Au (∥ b)", "relative_intensity": 75, "raman_active": false, "kinetic_energy": "Ca 66%, S 30%"}, {"frequency_cm-1": 214, "symmetry": "Ag", "relative_intensity": null, "raman_active": true, "kinetic_energy": "Ca 96%"}, {"frequency_cm-1": 218, "symmetry": "Bu (⊥ b)", "relative_intensity": 46, "raman_active": false, "kinetic_energy": "S 78%, Ca 16%", "motion": "stretches Ca–S"}, {"frequency_cm-1": 218, "symmetry": "Au (∥ b)", "relative_intensity": 0, "raman_active": false, "kinetic_energy": "Ca 91%", "motion": "stretches Ca–Se"}, {"frequency_cm-1": 218, "symmetry": "Bu (⊥ b)", "relative_intensity": 40, "raman_active": false, "kinetic_energy": "S 77%, Ca 19%", "motion": "stretches Ca–S"}, {"frequency_cm-1": 219, "symmetry": "Au (∥ b)", "relative_intensity": 20, "raman_active": false, "kinetic_energy": "S 49%, Ca 47%", "motion": "stretches Ca–S"}, {"frequency_cm-1": 220, "symmetry": "Ag", "relative_intensity": null, "raman_active": true, "kinetic_energy": "Ca 93%", "motion": "stretches Ca–Se"}, {"frequency_cm-1": 264, "symmetry": "Ag", "relative_intensity": null, "raman_active": true, "kinetic_energy": "Ca 100%", "motion": "stretches Ca–Se"}]}, "ground_state": {"method": "r²SCAN+rVV10", "program": "dft", "energy_above_hull_meV_per_atom": 5, "magnetic_order": "none"}, "notes_on_the_results": {"notes": ["The second strongest line, at 202 cm⁻¹, is 95% as strong as the strongest, so a small error could make them change places.", "The Born charges, as means over directions and each element's atoms, are 2.33 for Ca, −2.30 for Se and −2.45 for S."]}, "run_times": {"this_property": ["r²SCAN+rVV10 finite-difference Γ-point phonons with their ground state (12 atoms, 36 k-points): 55 s on 16 vCPUs (AMD EPYC).", "r²SCAN DFPT permittivity and Born charges with their ground state (12 atoms, 36 k-points, further k-points of its own for the field's response): 36 s on 16 vCPUs (AMD EPYC).", "Together these used 24 vCPU-minutes."]}}